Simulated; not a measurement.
{"formula": "Pd5Zn", "space_group": "R32", "property": "plasma frequency and Fermi velocity", "method": {"name": "r²SCAN", "program": "The DFT code and BoltzTraP2 26.3.1", "known_error": "In our tests on 28 metals, its plasma frequencies missed the measured ones by 13% in the median and were mostly too high, most of all in the magnets Fe and FeSn, at 1.7 and 2.6 times the measured."}, "notes": ["BoltzTraP2 interpolated the bands from 5033 irreducible k-points. The sums over the Fermi surface are at 300 K, without spin–orbit coupling. The plasma frequency is Drude's, unscreened. All electrons are taken to have one mean free path λ, which isn't calculated. Correlations that make electrons heavier are left out."], "values": {"plasma_frequency_eV": 4.31, "rms_fermi_velocity_1e5_m_per_s": 2.69, "resistivity_times_mean_free_path_1e-16_ohm_m2": 9.03, "lowest_plasma_frequency_eV": 3.82, "highest_plasma_frequency_eV": 4.53, "resistivity_times_mean_free_path_along_best_axis_1e-16_ohm_m2": 8.41, "resistivity_times_mean_free_path_along_worst_axis_1e-16_ohm_m2": 10.6}, "structure": {"cell": {"a": 4.74, "c": 13.605}, "sites": [["Pd", "6c", 0, 0, 0.1667], ["Pd", "9d", 0.3353, 0, 0], ["Zn", "3b", 0, 0, 0.5]], "relaxed_in": "r²SCAN", "starting_structure": "a calculated one from the Alexandria database"}, "ground_state": {"method": "r²SCAN", "program": "dft", "energy_above_hull_meV_per_atom": 36, "magnetic_order": "none"}, "notes_on_the_results": {"notes": ["The plasma frequency is 4.53 eV in the ab plane and 3.82 along c, with a root mean square of 4.31. On their own k-mesh, these sums have 1.44 states per eV and atom at the Fermi level.", "The resistivity times λ is 8.41 × 10⁻¹⁶ Ω m² in the ab plane and 10.6 along c, with a harmonic mean of 9.03.", "The remaining notes are on the crystal's structure and ground state.", "Another structure of this formula, one from OQMD in space group Cmmm, lies 32 meV per atom below the crystal."]}, "run_times": {"this_property": ["r²SCAN single point with band energies, 6 runs (6 atoms, 675 k-points): from 26 s (bands at 320 k-points) to 59 s (bands at 288 k-points) on 4 vCPUs (Intel Xeon), summing to 3.5 min.", "r²SCAN single point with band energies, 11 runs (6 atoms, 675 k-points): from 12 s (bands at 636 k-points) to 37 s (bands at 637 k-points) on 16 vCPUs (Intel Xeon), summing to 3.9 min.", "BoltzTraP2, band interpolation and Boltzmann transport, 4 runs (6 atoms): from 15 s (6 bands, 94 irreducible k-points) to 35 s (7 bands, 1,909 irreducible k-points) on 4 vCPUs (AMD EPYC), summing to 83 s.", "BoltzTraP2, band interpolation and Boltzmann transport (6 atoms, 7 bands, 5,033 irreducible k-points): 2.4 min on 32 vCPUs (AMD EPYC).", "Together these used 2.6 vCPU-hours."]}}